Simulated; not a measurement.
{"formula": "CaAl4Se7", "space_group": "Pmn2_1", "property": "refractive index and optical absorption", "method": {"name": "r²SCAN+rVV10 by independent particles, moved to HSE06's gap, without excitons, local fields, phonons or spin–orbit coupling", "program": "dft", "known_error": "In our tests on 54 crystals with direct gaps over 1.2 eV, it missed the refractive index measured below the gap by 3% on average, while Abbe numbers were about a quarter too high, and absorption near the edge was often only half the measured."}, "notes": ["The onsets share the error of HSE06's gap. In our tests on 150 semiconductors to which it gave 1 to 4 eV, HSE06 missed the measured gap by 0.3 eV on average, and was up to about 1 eV too narrow in ionic ones.", "The remaining notes are on the crystal's structure and ground state.", "The gap in r²SCAN+rVV10 is typically 20 to 30% too narrow, by our tests."], "structure": {"cell": {"a": 15.661, "b": 6.493, "c": 6.316}, "sites": [["Ca", "2a", 0, 0.077, 0], ["Al", "4b", 0.1207, 0.65, 0.2212], ["Al", "4b", 0.2493, 0.8356, 0.7324], ["Se", "2a", 0, 0.8183, 0.3696], ["Se", "4b", 0.1148, 0.7178, 0.8514], ["Se", "4b", 0.1159, 0.2997, 0.3249], ["Se", "4b", 0.2519, 0.8071, 0.3462]], "relaxed_in": "r²SCAN+rVV10", "starting_structure": "a calculated one from the Alexandria database"}, "values": {"refractive_index_at_long_wavelengths": 2.28, "electronic_permittivity": 5.19, "refractive_index_at_589_nm": 2.39, "refractive_index_at_589_nm_by_polarisation": {"along a": 2.42, "along b": 2.36, "along c": 2.38}, "birefringence_at_long_wavelengths": 0.052, "birefringence_at_589_nm": 0.061, "abbe_number": 16, "onset_of_direct_absorption_at_1_per_μm_eV": 3.8, "onset_above_band_gap_eV": 0.24, "onset_of_direct_absorption_at_10_per_μm_eV": 4.28, "direct_absorption_at_589_nm_per_μm": 0, "efficiency_of_an_ideal_solar_cell_0.5_μm_thick_by_direct_absorption_percent": 0.4}, "ground_state": {"method": "r²SCAN+rVV10", "program": "dft", "energy_above_hull_meV_per_atom": 60, "magnetic_order": "none"}, "notes_on_the_results": {"notes": ["Every transition is moved up by 0.47 eV, which makes the least direct gap 3.56 eV, as in HSE06. That is also its band gap.", "The transition across r²SCAN+rVV10's least direct gap, at Γ, is weak: its Kane energy 2|p|²/m is 0.43 eV, as a mean over polarisations (0.00 along a, 0.00 along b and 1.3 along c). The first transition at that point whose mean Kane energy is 1 eV or more lies 0.14 eV higher.", "Some polarisation reaches 1 per μm at 3.73 eV, and at 3.96 eV all of them do, a spread of 0.23 eV. By axis, it is first reached at 3.81 eV along a, 3.96 eV along b and 3.73 eV along c.", "Up to 11 eV, the mean ε₂, smoothed by 0.1 eV, has a peak of 10 at 6.7 eV."]}, "run_times": {"this_property": ["HSE06 single point with band energies (24 atoms, 8 k-points, bands at 5 k-points): 56 s on 16 vCPUs (AMD EPYC).", "r²SCAN+rVV10 single point with independent-particle optics (24 atoms, 36 k-points, 18-point k-mesh for the optics, 259 bands, k·p interpolation between the k-points): 59 s on 16 vCPUs (AMD EPYC).", "r²SCAN+rVV10 single point with independent-particle optics (24 atoms, 36 k-points, 1 k-point for the optics, 60 empty bands): 38 s on 16 vCPUs (AMD EPYC).", "Together these used 41 vCPU-minutes."]}}